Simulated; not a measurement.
{"formula": "KNa2RhF6", "space_group": "P2_1/c", "property": "electric field gradients and quadrupole couplings", "method": {"name": "r²SCAN", "program": "dft", "known_error": "In our tests on 74 crystals, 83 quadrupole couplings of various elements lay typically 10% from the measured ones, and within 25% four times in five, though small ones can be far off."}, "notes": ["The gradients are for atoms at rest. Vzz is the tensor's principal value of largest size. A coupling is the size of eQVzz/h, for the isotope's tabulated quadrupole moment Q (Stone, IAEA, INDC(NDS)-0833, 2021). A site's number counts its element's sites in the structure's order.", "The remaining notes are on the crystal's structure and ground state.", "In our tests on compounds of Rh, Ir, Pd, Pt or Au with oxygen or a halogen, the gap in r²SCAN was typically 30 to 50% narrower than HSE06's, which may itself be too wide."], "values": {"sites": {"K": {"Vzz_1e21_V_per_m2": -4.24, "asymmetry": 0.34, "isotope": "39K", "quadrupole_coupling_size_MHz": 6.19, "highest_NQR_line_MHz": 3.15}, "Na": {"Vzz_1e21_V_per_m2": -0.86, "asymmetry": 0.37, "Vzz_axis": "at 42° to its shortest bond (to F)", "isotope": "23Na", "quadrupole_coupling_size_MHz": 2.17, "highest_NQR_line_MHz": 1.11}, "Rh": {"Vzz_1e21_V_per_m2": -2.3, "asymmetry": 0.74}, "F1": {"Vzz_1e21_V_per_m2": 13.7, "asymmetry": 0.04}, "F2": {"Vzz_1e21_V_per_m2": 13.7, "asymmetry": 0.1}, "F3": {"Vzz_1e21_V_per_m2": 13.2, "asymmetry": 0.09}}}, "structure": {"cell": {"a": 5.689, "b": 6.144, "c": 9.92, "beta": 124.03}, "sites": [["K", "2a", 0, 0, 0], ["Na", "4e", 0.2135, 0.0272, 0.7155], ["Rh", "2d", 0.5, 0, 0.5], ["F", "4e", 0.1762, 0.1488, 0.481], ["F", "4e", 0.2235, 0.7372, 0.8681], ["F", "4e", 0.4359, 0.1437, 0.3017]], "relaxed_in": "r²SCAN", "starting_structure": "a calculated one from the Alexandria database"}, "ground_state": {"method": "r²SCAN", "program": "dft", "energy_above_hull_meV_per_atom": 43, "magnetic_order": "none"}, "run_times": {"this_property": ["r²SCAN single point with electric field gradients (20 atoms, 140 k-points): 12 s on 16 vCPUs (Intel Xeon)."]}}